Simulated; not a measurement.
{"formula": "PtN2S2", "space_group": "C2/m", "property": "doping limits", "method": {"name": "r²SCAN+rVV10 supercells of the charged native defects, at one k-point, corrected for their size, and set against HSE06's band edges", "program": "VASP 6.6.1, with our DFT code for the band edges and the permittivity, and pydefect 0.10.1 for the correction", "known_error": "Where two crystals' limits differed by 0.75 eV or more, the one with the lower value had reached the higher measured carrier density in 26 of 26 p-type pairs, mostly against three oxides, and 36 of 47 n-type ones, and in wide gaps the limits can be too hopeful by 0.7 eV or more."}, "notes": ["The limits are from vacancies of Pt, N and S; the vacancy of a whole N₂ group; interstitial Pt, N and S; the antisites Pt on N, Pt on S, N on Pt, N on S, S on Pt and S on N. Net charges are in brackets, with any spin. The elements' usual charges are no guide here, so each is taken with its electrons paired at growing charges of both signs, up to one that is too great for it, and beyond 4 only as far as its ions' full charges lead. Unpaired electrons are tried where one of those states has a level for them. A listed state needn't be the defect's stable one anywhere in the gap, and at a high charge may include carriers that the host traps beside it. A defect that rebuilds its bonds in a way that wasn't calculated may cost less, which would make a limit too hopeful. No group was calculated as an interstitial. The supercell has 60 atoms, and its images lie 10.6 Å apart. There, at one mean-value k-point, away from Γ, VASP relaxed 159 defect structures with PBEsol, and then, with r²SCAN+rVV10, each defect's best at each charge that it held. A relaxation stops, often at its first step in the second functional, once it is predicted to gain under 4 meV more in the first or 8 meV in the second, and that gain is counted. One that runs out of steps may have up to 50 meV left. The size correction (after Kumagai and Oba) uses a static permittivity of 2.9 to 9.4 by axis.", "A limit is the Fermi level at which the first of these native defects costs nothing, and says nothing of whether a dopant dissolves or is shallow.", "The remaining notes are on the crystal's structure and ground state.", "The gap in r²SCAN+rVV10 is typically 20 to 30% too narrow, by our tests."], "values": {"host_band_gap_eV": 2.67, "p_type_limit_above_valence_band_eV": null, "n_type_limit_below_conduction_band_eV": -0.55, "growth_for_these_limits": "the one that needs the least gas"}, "structure": {"cell": {"a": 6.117, "b": 3.528, "c": 9.237, "beta": 95.18}, "sites": [["Pt", "2a", 0, 0, 0], ["N", "4i", 0.0416, 0, 0.45], ["S", "4i", 0.3149, 0, 0.8651]], "relaxed_in": "r²SCAN+rVV10", "starting_structure": "a calculated one from the Alexandria database"}, "ground_state": {"method": "r²SCAN+rVV10", "program": "our DFT code", "energy_above_hull_meV_per_atom": 20, "magnetic_order": "none"}, "notes_on_the_results": {"notes": ["Aligned by the mean electrostatic potential, HSE06's valence-band top lies 0.37 eV below r²SCAN+rVV10's, and its conduction-band bottom 0.32 eV above r²SCAN+rVV10's, whose gap is 1.97 eV with the supercell's settings. These values leave out spin–orbit coupling, which narrows the ground state's gap by 0.05 eV. In compounds of Pt, HSE06's gap may err either way, and the limits with it, which we haven't checked. The chemical potentials are bounded by the crystal's competing phases, calculated in our DFT code with r²SCAN+rVV10 at 0 K, and by N₂ at 1000 K and 1 bar, with free energies from CODATA and the NIST-JANAF tables. Any lower form of its own formula is ignored. These energies put the crystal 2 meV per atom above its competing phases of other formulas, which is within the functional's error, so it is taken as level with them, which narrows the chemical potentials' range or fixes them.", "p-type limit: not settled, since the atoms didn't settle around interstitial Pt (2+), which might pin first. The structures that did settle put it at −0.59 eV or more, counted from the valence-band top into the gap. Only with the Fermi level at that value would interstitial S (2+) cost nothing. This is with chemical potentials, counted from the elements at 0 K, of −0.74 eV for Pt, 0.00 eV for N and −0.30 eV for S, in equilibrium with solid PtS₂ from the Materials Project and solid PtS from the Materials Project. By these energies the crystal can't form from N₂ at 1000 K and 1 bar (−1.03 eV for N), so the growth that needs the least of that gas is taken, whether or not it is the best. For p-type doping it is usually the worst.", "In that growth, with the Fermi level at the valence-band top, the formation energies, in the order in which the donors would pin it, are 1.17 eV for interstitial S (2+), 1.24 eV for the S vacancy (2+), 1.33 eV for S on Pt (2+), 1.15 eV for the S vacancy (+, spin 1/2), 1.44 eV for interstitial S (+, spin 1/2), 1.47 eV for S on Pt (+, spin 1/2), 3.08 eV for interstitial N (2+, spin 1/2), 3.33 eV for the Pt vacancy (2+, spin 1), 1.67 eV for S on N (+), 5.13 eV for Pt on N (3+), 3.81 eV for N on Pt (2+, spin 1/2), 4.02 eV for Pt on N (2+, spin 1/2), 2.36 eV for Pt on S (+, spin 1/2), 2.47 eV for N on S (+), 2.60 eV for the N vacancy (+), 2.98 eV for interstitial N (+), 3.32 eV for the Pt vacancy (+, spin 1/2), 3.79 eV for N on Pt (+, spin 1) and 4.49 eV for Pt on N (+, spin 1). Where a defect costs more at a greater charge, by these energies it never takes that charge with the Fermi level in the gap. For the N vacancy (3+), a lower form of interstitial N (+) and interstitial S (4+) there is only a rough estimate from PBEsol, by which each would pin the Fermi level later. Interstitial S (2+) has 2 S at 2.08 to 2.11 Å, and one N atom has moved 1.1 Å away from it.", "n-type limit: −0.55 eV, counted from the conduction-band bottom into the gap, and so inside the band. Only with the Fermi level there would the S vacancy (2−, spin 1) and interstitial S (2−) cost nothing. In a gap this wide, the error in that edge leaves it open whether n-type doping is hindered. This is with chemical potentials, counted from the elements at 0 K, of −0.80 eV for Pt, 0.00 eV for N and −0.27 eV for S, in equilibrium with solid PtS₂ from the Materials Project. By these energies the crystal can't form from N₂ at 1000 K and 1 bar (−1.03 eV for N), so the growth that needs the least of that gas is taken, whether or not it is the best. For p-type doping it is usually the worst.", "In that growth, with the Fermi level at the conduction-band bottom, the formation energies, in the order in which the acceptors would pin it, are 1.11 eV for the S vacancy (2−, spin 1), 1.11 eV for interstitial S (2−), 2.35 eV for the S vacancy (3−, spin 1/2), 3.45 eV for the S vacancy (4−), 3.74 eV for the Pt vacancy (4−), 2.86 eV for the Pt vacancy (3−, spin 1/2), 3.07 eV for the N vacancy (3−), 2.32 eV for S on Pt (2−), 1.17 eV for the S vacancy (−, spin 1/2), 1.21 eV for interstitial S (−, spin 1/2), 2.43 eV for the N vacancy (2−, spin 1/2), 1.26 eV for interstitial N (−), 2.62 eV for the Pt vacancy (2−, spin 1), 5.26 eV for S on Pt (4−), 2.65 eV for interstitial N (2−, spin 1/2), 2.68 eV for Pt on S (2−), 4.30 eV for N on Pt (3−), 5.88 eV for N on Pt (4−, spin 1/2), 8.11 eV for N on Pt (5−), 3.88 eV for N on Pt (2−, spin 1/2), 2.00 eV for Pt on S (−, spin 1/2), 2.03 eV for N on S (−), 2.18 eV for S on Pt (−, spin 1/2), 2.29 eV for interstitial Pt (−, spin 1/2), 5.08 eV for Pt on N (2−, spin 1/2), 2.91 eV for the N vacancy (−, spin 1), 3.11 eV for the Pt vacancy (−, spin 3/2), 3.33 eV for S on N (−), 3.73 eV for N on Pt (−) and 5.00 eV for Pt on N (−, spin 1). Where a defect costs more at a greater charge, by these energies it never takes that charge with the Fermi level in the gap. For Pt on N (3−) and Pt on S (4−) there is only a rough estimate from PBEsol, by which each would pin the Fermi level later. Around the S vacancy (2−, spin 1), its 3 nearest Pt (at first 2.39 Å away) move about 0.05 Å inwards.", "The Pt vacancy (4+), the Pt vacancy (3+), the N vacancy (2+), the S vacancy (4+), the S vacancy (3+), the N₂ vacancy (2+), the N₂ vacancy (+), interstitial Pt (4+), interstitial Pt (3+), interstitial N (3+), Pt on N (5+), Pt on N (4+), Pt on S (2+), N on Pt (3+), N on S (3+), N on S (2+), S on Pt (4+), S on Pt (3+), S on N (3+) and S on N (2+) are left out, since each doesn't hold that charge here, and takes electrons from the valence band or from distant atoms. The N₂ vacancy (2−), the N₂ vacancy (−), interstitial Pt (2−), interstitial N (3−), interstitial S (4−), interstitial S (3−), N on Pt (7−), N on Pt (6−), N on S (3−), N on S (2−), S on Pt (6−), S on Pt (3−), S on Pt (5−), S on N (3−) and S on N (2−) are left out, since each doesn't hold that charge here, and gives electrons to the conduction band or to distant atoms. Whether a defect holds a charge was tested only in PBEsol or r²SCAN, so a state that is left out might be held with the Fermi level between r²SCAN's band edge and HSE06's. The n-type limit lies beyond r²SCAN's own band edge, so such a state could pin the Fermi level sooner. A hole or an electron in a wide orbital that is made of a band's own states is taken to move with that band's edge from r²SCAN to HSE06. The formation energies above include that change, which is 0.37 eV for interstitial N (2+, spin 1/2), 0.37 eV for interstitial S (+, spin 1/2), 0.75 eV for Pt on N (3+), 0.37 eV for Pt on S (+, spin 1/2), 0.64 eV for the N vacancy (3−), 0.32 eV for the N vacancy (2−, spin 1/2), 0.64 eV for the S vacancy (4−), 0.64 eV for the S vacancy (3−, spin 1/2), 0.64 eV for Pt on S (2−), 0.64 eV for N on Pt (5−), 0.64 eV for N on Pt (4−, spin 1/2), 0.64 eV for S on Pt (4−) and 0.64 eV for S on N (−)."]}, "run_times": {"this_property": ["Our DFT code, r²SCAN single point, 2 runs (5 atoms): 5 s (98 k-points) and 11 s (384 k-points) on 4 vCPUs (AMD EPYC).", "Our DFT code, r²SCAN single point with band energies, 3 runs (5 atoms, 98 k-points): from 5 s (bands at 15 k-points) to 8 s (bands at 165 k-points) on 4 vCPUs (AMD EPYC), summing to 19 s.", "Our DFT code, HSE06 single point with band energies (5 atoms, 98 k-points, bands at 10 k-points): 47 s on 16 vCPUs (AMD EPYC).", "Our DFT code, r²SCAN single point with band energies (5 atoms, 192 k-points, bands at 4 k-points): 6 s on 4 vCPUs (AMD EPYC).", "Our DFT code, r²SCAN DFPT Γ-point phonons, permittivity and Born charges with their ground state (5 atoms, 192 k-points, further k-points of its own for the field's response): 28 s on 16 vCPUs (AMD EPYC).", "pydefect, finite-size charge corrections, 225 runs: 2 to 4 s each on 4 vCPUs, summing to 8.9 min.", "Its runs, timed or not, include those on the perfect crystal, and any on an element, but not those behind its hull of competing phases."]}}